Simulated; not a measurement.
{"formula": "ScNbO4", "space_group": "C2/m", "property": "Bader charges", "method": {"name": "r²SCAN, with Bader's analysis of the density", "program": "our DFT code", "known_error": "In our tests on over 100 crystals, our DFT code's and VASP's mean charges of an element differed by 0.01 e in the median, and by about 0.3 e at most, in perchlorates, where our DFT code's match a calculation with all the electrons."}, "notes": ["Sites are numbered by element in the order of the structure's list, and are given only where an element's atoms differ by 0.05 e or more.", "A Bader charge is not an oxidation state: in a salt it's usually smaller, and in an alloy it also counts how the atoms share the space.", "Our own script averages the atoms' charges, and gives any maximum of the density on a bond between two like atoms of a non-metal or metalloid to those atoms.", "The remaining notes are on the crystal's structure and ground state.", "In a wide-gap oxide of Ti, V, Nb, Ta, Mo or W, the gap in r²SCAN is typically 0 to 15% below the measured edge of absorption, by our tests."], "values": {"mean_charges_e": {"Sc": 2.13, "Nb": 2.86, "O": -1.25}, "charges_of_unlike_sites_e": {"O1": -1.25, "O2": -1.15, "O3": -1.34, "O4": -1.26}, "mean_basin_volumes_Å3": {"Sc": 8.6, "Nb": 9.5, "O": 15.6}}, "structure": {"cell": {"a": 12.87, "b": 3.901, "c": 6.855, "beta": 107.11}, "sites": [["Sc", "4i", 0.1982, 0, 0.3022], ["Nb", "4i", 0.1015, 0, 0.7195], ["O", "4i", 0.0517, 0, 0.3658], ["O", "4i", 0.1358, 0, 0.9945], ["O", "4i", 0.25, 0, 0.6445], ["O", "4i", 0.3698, 0, 0.3013]], "relaxed_in": "r²SCAN", "starting_structure": "a calculated one from the Open Quantum Materials Database"}, "ground_state": {"method": "r²SCAN", "program": "our DFT code", "energy_above_hull_meV_per_atom": 21, "magnetic_order": "none"}, "notes_on_the_results": {"notes": ["The basins leave out 2% of the cell, where the density is under 0.001 electrons per bohr³.", "The remaining notes are on the crystal's structure and ground state.", "The crystal lies 21 meV per atom above another structure of this formula, one from the Materials Project in space group P2/c."]}, "run_times": {"this_property": ["Our DFT code, r²SCAN single point with Bader charges (12 atoms, 240 k-points): 13 s on 4 vCPUs (AMD EPYC)."]}}